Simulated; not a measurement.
{"formula": "Mg6GaSn5", "space_group": "P2/m", "property": "electric field gradients and quadrupole couplings", "method": {"name": "r²SCAN", "program": "dft", "known_error": "In our tests on 74 crystals, 83 quadrupole couplings of various elements lay typically 10% from the measured ones, and within 25% four times in five, though small ones can be far off."}, "notes": ["The gradients are for atoms at rest. Vzz is the tensor's principal value of largest size. A coupling is the size of eQVzz/h, for the isotope's tabulated quadrupole moment Q (Stone, IAEA, INDC(NDS)-0833, 2021). A site's number counts its element's sites in the structure's order.", "Spin–orbit coupling is left out, which can move the gradients at and beside Sn. In our tests it moved some heavy elements' by next to nothing, and Bi's in Bi₂Se₃ by over half.", "The remaining notes are on the crystal's structure and ground state.", "r²SCAN puts grey tin, the reference for Sn, about 0.1 eV per atom too far below white tin, the metal (against the real difference in Mehl et al., arXiv:2010.07168). So a metal's formation energy can be about 0.1 eV too high for each Sn atom, as our fit to measured intermetallics also finds, with a wide scatter. That changes its energy above the hull only where elemental Sn is a competing phase."], "caution": "Some of these results are doubtful; see the notes after them.", "values": {"sites": {"Mg1": {"Vzz_1e21_V_per_m2": -0.05, "asymmetry": 0.62, "isotope": "25Mg", "quadrupole_coupling_size_MHz": 0.235, "highest_NQR_line_MHz": 0.066}, "Mg2": {"Vzz_1e21_V_per_m2": 0.06, "asymmetry": 0.16, "isotope": "25Mg", "quadrupole_coupling_size_MHz": 0.276, "highest_NQR_line_MHz": 0.082}, "Ga": {"Vzz_1e21_V_per_m2": -4.6, "asymmetry": 0.35, "Vzz_axis": "at 45° to its shortest bond (to Mg)", "isotope": "69Ga", "quadrupole_coupling_size_MHz": 19.0, "highest_NQR_line_MHz": 9.7}, "Sn1": {"Vzz_1e21_V_per_m2": -8.89, "asymmetry": 0.74}, "Sn2": {"Vzz_1e21_V_per_m2": -9.71, "asymmetry": 0.08}, "Sn3": {"Vzz_1e21_V_per_m2": -11.2, "asymmetry": 0.13}}}, "structure": {"cell": {"a": 5.354, "b": 6.566, "c": 7.774, "beta": 95.02}, "sites": [["Mg", "2i", 0, 0.2441, 0], ["Mg", "4o", 0.3346, 0.245, 0.6748], ["Ga", "1d", 0.5, 0, 0], ["Sn", "1e", 0.5, 0.5, 0], ["Sn", "2m", 0.1727, 0, 0.3295], ["Sn", "2n", 0.1679, 0.5, 0.3361]], "relaxed_in": "r²SCAN", "starting_structure": "a calculated one from the Alexandria database"}, "ground_state": {"method": "r²SCAN", "program": "dft", "energy_above_hull_meV_per_atom": 119, "magnetic_order": "none"}, "notes_on_the_results": {"notes": ["At Ga, a coarser mesh of k-points changes the gradient by 9%.", "By Löwdin's projections, Ga's p orbital along the axis of Vzz holds 1.13 electrons, and the two across it 0.80 each on average. These counts move charge from anions to cations, so they compare only between sites with like neighbours, and to about 0.03 electron. In our tests such counts followed large changes of a gradient, but not always those of about 10%.", "At Mg1, Mg2, Sn1, Sn2 and Sn3, a coarser mesh of k-points may change the gradient by up to a quarter, or by 0.04 × 10²¹ V/m² where it is small."]}, "run_times": {"this_property": ["r²SCAN single point with electric field gradients, 2 runs (12 atoms): 14 s (320 k-points) and 19 s (672 k-points) on 16 vCPUs (AMD EPYC).", "r²SCAN single point (12 atoms, 324 k-points): 19 s on 16 vCPUs (AMD EPYC).", "Together these used 14 vCPU-minutes."]}}